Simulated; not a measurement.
{"formula": "TlWH2Cl8", "space_group": "P-1", "property": "electric field gradients and quadrupole couplings", "method": {"name": "r²SCAN+U+rVV10 (U = 3 eV on W)", "program": "dft", "known_error": "In our tests on 74 crystals, none a known magnet or with a U, 83 quadrupole couplings lay typically 10% from the measured ones, but small ones can be far off, and in four salts with nearly degenerate d orbitals Fe's Mössbauer splittings were mostly 1.6 to 3 times too large."}, "notes": ["The gradients are for atoms at rest. Vzz is the tensor's principal value of largest size. A coupling is the size of eQVzz/h, for the isotope's tabulated quadrupole moment Q (Stone, IAEA, INDC(NDS)-0833, 2021). A site's number counts its element's sites in the structure's order.", "Spin–orbit coupling is left out, which can move the gradients at and beside Tl and W. In our tests it moved some heavy elements' by next to nothing, and Bi's in Bi₂Se₃ by over half.", "We haven't compared a gradient at Tl and W with measurement, so the known error doesn't cover it.", "The gradients are those of the magnetic state, whose order, uneven filling of the orbitals or slight distortion can give a site a gradient or an asymmetry that the structure's symmetry forbids. Where it makes a site's atoms differ, the largest is given. An NQR line leaves out the hyperfine field of that order, which would split it.", "Our tests had no ²H.", "The remaining notes are on the crystal's structure and ground state.", "The magnetic orders were compared without spin–orbit coupling, which is strong on W, and can change which is lowest.", "r²SCAN+U+rVV10 can choose the wrong magnetic order, or give one to a crystal that really has none.", "A U can give moments to a compound with one d electron that really has none, as it does the metal SrVO₃, and VO₂, whose ions really pair."], "caution": "Some of these results are doubtful; see the notes after them.", "structure": {"cell": {"a": 6.277, "b": 5.984, "c": 7.676, "alpha": 77, "beta": 84.39, "gamma": 79.47}, "sites": [["Tl", "1a", 0, 0, 0], ["W", "1g", 0, 0.5, 0.5], ["H", "2i", 0.4098, 0.3785, 0.1893], ["Cl", "2i", 0.2054, 0.1354, 0.5562], ["Cl", "2i", 0.3019, 0.6521, 0.3377], ["Cl", "2i", 0.1076, 0.5573, 0.7702], ["Cl", "2i", 0.4541, 0.2043, 0.107]], "relaxed_in": "r²SCAN+U+rVV10 (U = 3 eV on W)", "starting_structure": "a calculated one from the Alexandria database"}, "values": {"sites": {"Tl": {"Vzz_1e21_V_per_m2": 1.37, "asymmetry": 0.85}, "W": {"Vzz_1e21_V_per_m2": 20.0, "asymmetry": 0.32}, "H": {"Vzz_1e21_V_per_m2": 2.06, "asymmetry": 0.02, "isotope": "2H", "quadrupole_coupling_size_MHz": 0.142, "highest_NQR_line_MHz": 0.107}, "Cl1": {"Vzz_1e21_V_per_m2": 9.46, "asymmetry": 0.21, "Vzz_axis": "towards a neighbouring W", "isotope": "35Cl", "quadrupole_coupling_size_MHz": 18.7, "highest_NQR_line_MHz": 9.41}, "Cl2": {"Vzz_1e21_V_per_m2": 12.1, "asymmetry": 0.38, "Vzz_axis": "towards a neighbouring W", "isotope": "35Cl", "quadrupole_coupling_size_MHz": 23.9, "highest_NQR_line_MHz": 12.2}, "Cl3": {"Vzz_1e21_V_per_m2": 13.1, "asymmetry": 0.42, "Vzz_axis": "towards a neighbouring W", "isotope": "35Cl", "quadrupole_coupling_size_MHz": 26.0, "highest_NQR_line_MHz": 13.4}, "Cl4": {"Vzz_1e21_V_per_m2": 28.0, "asymmetry": 0.14, "Vzz_axis": "towards a neighbouring H", "isotope": "35Cl", "quadrupole_coupling_size_MHz": 55.3, "highest_NQR_line_MHz": 27.8}}}, "ground_state": {"method": "r²SCAN+U+rVV10", "program": "dft", "energy_above_hull_meV_per_atom": 13, "magnetic_order": "ferromagnetic", "kind_of_order_is_decided_in_this_method": false}, "notes_on_the_results": {"notes": ["By Löwdin's projections, Cl2's p orbital along the axis of Vzz holds 1.66 electrons, and the two across it 1.85 each on average; Cl3's p orbital along the axis of Vzz holds 1.65 electrons, and the two across it 1.86 each on average; Cl4's p orbital along the axis of Vzz holds 1.41 electrons, and the two across it 1.95 each on average. These counts move charge from anions to cations, so they compare only between sites with like neighbours, and to about 0.03 electron. In our tests such counts followed large changes of a gradient, but not always those of about 10%.", "Where the asymmetry is near 1, Vzz's sign and axis say little.", "The remaining notes are on the crystal's structure and ground state.", "The crystal's relaxation moved far from the starting structure.", "The crystal's strongest bonds, judged by their lengths, formed chains before its relaxation, and now form a three-dimensional network.", "Started from a learned potential's guess instead, DFT relaxes the crystal into another form, with space group P-1 and 23.08 Å³ per atom, which is 3 meV per atom lower.", "The electrons with a U may settle in several states, and this is the lowest that a search found in this cell.", "The gap in r²SCAN+U+rVV10 may be too narrow, but a U on Mo or W can also open a gap in a crystal that is really a metal."]}, "run_times": {"this_property": ["r²SCAN+U+rVV10 single point with electric field gradients (12 atoms, 144 k-points, spin-polarised): 50 s on 16 vCPUs (Intel Xeon).", "r²SCAN+U+rVV10 single point (12 atoms, 144 k-points, spin-polarised): 62 s on 16 vCPUs (Intel Xeon).", "Together these used 30 vCPU-minutes."]}}